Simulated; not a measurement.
{"formula": "Y2Se2S", "space_group": "Cmcm", "property": "relaxed structure and formation energy", "method": {"name": "r²SCAN", "program": "dft", "known_error": "On compounds other than oxides and halides in our tests, it missed measured formation enthalpies by 0.06 eV per atom and volumes by 1.6% on average. Its competing phases and elements may have used any of our builds. Put on one zero, their energies agreed within 0.13 meV per atom in nine of ten, but about one magnetic run in fifty ended in another state."}, "notes": ["A learned potential took the relaxation's first steps, and DFT finished it. No distortion of lower symmetry was looked for, except any that an order of spins or orbitals brings, so the crystal may be unstable against one.", "The hull is built from a list of measured and predicted phases of these elements, in the same method. Most of those were relaxed by a learned potential and then loosely by DFT, which in a few left the potential's cell as it was.", "In our tests the cohesive energies of 22 transition metals missed by 0.4 eV per atom on average, and a compound carries its elements' errors in proportion.", "A label such as Y1 counts that element's sites, in the structure's order.", "The formation energy is relative to hcp Y (ferromagnetic in r²SCAN, unlike the real metal; the moments lower that metal by about 40 meV per Y atom), trigonal Se and orthorhombic S₈.", "Our list of phases has no other structure of this formula, so none was compared."], "structure": {"cell": {"a": 3.969, "b": 13.076, "c": 9.535}, "sites": [["Y", "4a", 0, 0, 0], ["Y", "4c", 0, 0.2622, 0.25], ["Se", "8f", 0, 0.3521, 0.5669], ["S", "4c", 0, 0.9044, 0.25]], "relaxed_in": "r²SCAN", "before_relaxation": {"source": "a guess, made by putting other elements into another crystal's structure, and relaxing or resizing it with learned potentials", "space_group": "Cmcm", "cell": {"a": 3.974, "b": 13.146, "c": 9.476}, "sites": [["Y", "4a", 0, 0, 0], ["Y", "4c", 0, 0.2614, 0.25], ["Se", "8f", 0, 0.3515, 0.5654], ["S", "4c", 0, 0.9029, 0.25]]}}, "values": {"formation_energy_eV_per_atom": -2.256, "energy_above_hull_meV_per_atom": 13, "cohesive_energy_eV_per_atom": 5.51, "band_gap_eV": 0.91, "gap_is_direct": false, "least_direct_gap_eV": 1.39, "density_g_per_cm3": 4.94, "volume_Å3_per_atom": 24.74, "magnetic_order": "none", "dimensions_of_bonding": 3, "is_polar": false, "nearest_neighbours_Å": {"Y–S": 2.69, "Y–Se": 2.84}, "neighbours": {"Y1": "2 S at 2.69 Å and 4 Se at 2.84 Å [YS₂Se₄ octahedron, angles 83 to 97°]", "Y2": "2 S at 2.72 Å (94° apart) and 6 Se (4 at 3.04 and 2 at 3.24 Å)", "Se": "5 Y (2 at 2.84, 2 at 3.04 and 1 at 3.24 Å)", "S": "4 Y (2 at 2.69 and 2 at 2.72 Å)"}, "shortest_distances_of_other_pairs_Å": {"Y–Y": 3.97}, "lowest_mixture_of_other_formulas": [{"formula": "Y2Se3", "space_group": "Fddd", "share_of_atoms": 0.5, "formation_energy_eV_per_atom": -2.198, "structure_is_from": "the Materials Project"}, {"formula": "Y2SeS2", "space_group": "Immm", "share_of_atoms": 0.5, "formation_energy_eV_per_atom": -2.339, "structure_is_by_analogy": true}], "energy_above_that_mixture_meV_per_atom": 13}, "notes_on_the_results": {"notes": ["Through its 4 Se and 2 S, Y1 shares edges with 8 Y, and corners with 6 Y (Y–S/Se–Y 125 to 157°). Through its 6 Se and 2 S, Y2 shares faces with 2 Y, edges with 10 Y, and corners with 4 Y.", "The relaxed crystal is itself among the listed phases, one built by analogy with a form of Sm₂Se₂S.", "No moments survive from a start with parallel spins.", "The band gap is indirect, from Γ to the zone-boundary point k = (0, 1, 0). The least direct gap lies at a point near k = (0, 0.67, 0). Here k is in the reciprocal axes of the conventional cell.", "At its size, the gap in r²SCAN is typically 20 to 40% too narrow, by our tests, and can be under half the real one."]}, "run_times": {"relaxation_and_ground_state": ["The learned potential PET-MAD, first guess at the structure, which DFT may not use (10 atoms): 11 s on 4 vCPUs (AMD EPYC).", "r²SCAN single point, 3 runs (10 atoms): from 11 s (160 k-points) to 15 s (48 k-points, spin-polarised) on 4 vCPUs (AMD EPYC), summing to 39 s.", "r²SCAN relaxation (10 atoms, 96 k-points, 5 steps): 12 s on 16 vCPUs (Intel Xeon).", "r²SCAN single point with band energies (10 atoms, 96 k-points, bands at 99 k-points): 7 s on 16 vCPUs (AMD EPYC).", "r²SCAN single point with band energies (10 atoms, 96 k-points, bands at 15 k-points): 11 s on 4 vCPUs (AMD EPYC).", "Together these used 9.1 vCPU-minutes."]}}